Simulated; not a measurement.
{"formula": "C12H16AgClN4O6", "space_group": "P-42_1c", "property": "relaxed structure and formation energy", "method": {"name": "r²SCAN+rVV10", "program": "dft", "known_error": "On molecular and organic crystals with hydrogen in our tests, none with a Hubbard U, it put 14 formation energies 0.1 eV per atom below their measured enthalpies, and made volumes 5% too small, on average. Its competing phases and elements may have used any of our builds. Put on one zero, their energies agreed within 0.13 meV per atom in nine of ten, but about one magnetic run in fifty ended in another state."}, "notes": ["The hull is built from a list of measured and predicted phases of these elements, in the same method. Most of those were relaxed by a learned potential and then loosely by DFT, which in a few left the potential's cell as it was.", "In our tests the cohesive energies of 22 transition metals missed by 0.4 eV per atom on average, and a compound carries its elements' errors in proportion.", "The formation energy leaves out zero-point energy, which matters with so much hydrogen.", "An organic compound can lie far above the hull and still keep, since its bonds change only over high barriers.", "The groups are judged by their atoms' distances, and leave out bonds to metals.", "A label such as C1 counts that element's sites, in the structure's order.", "The formation energy is relative to fcc Ag, graphite, O₂ molecules, N₂ molecules, H₂ molecules and Cl₂ molecules.", "Our list of phases has no other structure of this formula, so none was compared.", "r²SCAN+rVV10 puts Cu's and Ag's filled d levels too high, so such a compound's gap is typically 0.6 to 1.1 eV too narrow, and can close."], "structure": {"cell": {"a": 8.8, "c": 10.937}, "sites": [["Ag", "2a", 0, 0, 0], ["C", "8e", 0.0848, 0.3993, 0.1251], ["C", "8e", 0.1578, 0.2474, 0.8], ["C", "8e", 0.1575, 0.2782, 0.2055], ["O", "4d", 0, 0.5, 0.1999], ["O", "8e", 0.0456, 0.8732, 0.4237], ["N", "8e", 0.1076, 0.1727, 0.8765], ["H", "8e", 0.0098, 0.3419, 0.0598], ["H", "8e", 0.0384, 0.3285, 0.5737], ["H", "8e", 0.0711, 0.2086, 0.2506], ["H", "8e", 0.2282, 0.2041, 0.1489], ["Cl", "2b", 0, 0, 0.5]], "relaxed_in": "r²SCAN+rVV10", "before_relaxation": {"source": "a measured one from the Crystallography Open Database", "space_group": "P-42_1c", "cell": {"a": 9.17, "c": 11.009}, "sites": [["Ag", "2a", 0, 0, 0], ["C", "8e", 0.0793, 0.4005, 0.1417], ["C", "8e", 0.1459, 0.2521, 0.8108], ["C", "8e", 0.1484, 0.2891, 0.222], ["O", "4d", 0, 0.5, 0.2132], ["O", "8e", 0.065, 0.8961, 0.4378], ["N", "8e", 0.095, 0.1771, 0.8804], ["H", "8e", 0.0145, 0.3531, 0.0843], ["H", "8e", 0.0481, 0.3461, 0.5961], ["H", "8e", 0.0726, 0.236, 0.2647], ["H", "8e", 0.2018, 0.22, 0.1723], ["Cl", "2b", 0, 0, 0.5]]}}, "values": {"formation_energy_eV_per_atom": -0.104, "energy_above_hull_meV_per_atom": 514, "cohesive_energy_eV_per_atom": 4.37, "band_gap_eV": 5.3, "gap_is_direct": false, "least_direct_gap_eV": 5.32, "density_g_per_cm3": 1.79, "volume_Å3_per_atom": 10.59, "magnetic_order": "none", "covalent_groups_of_non_metals_per_formula_unit": {"C6H8N2O": 2, "ClO4": 1}, "dimensions_of_bonding": 2, "is_polar": false, "nearest_neighbours_Å": {"C–H": 1.09, "C–N": 1.15, "C–O": 1.42, "O–Cl": 1.45, "Ag–N": 2.24}, "neighbours": {"Ag": "4 N at 2.24 Å [AgN₄ tetrahedron]", "C1": "2 H at 1.10 Å (108° apart), 1 O at 1.42 Å and 1 C at 1.52 Å (O–C–C 109°)", "C2": "1 N at 1.15 Å and 1 C at 1.44 Å (N–C–C 179°)", "C3": "2 H at 1.09 Å (108° apart) and 2 C at 1.44 and 1.52 Å (C–C–C 113°)", "O1": "2 C at 1.42 Å (110° apart)", "O2": "1 Cl at 1.45 Å", "N": "1 C at 1.15 Å and 1 Ag at 2.24 Å (C–N–Ag 170°)", "H1, H2, H3 and H4": "1 C at 1.09 to 1.10 Å", "Cl": "4 O at 1.45 Å"}, "lowest_mixture_of_other_formulas": [{"formula": "NH4HCO3", "space_group": "Pccn", "share_of_atoms": 0.375, "formation_energy_eV_per_atom": -0.965, "structure_is_from": "the Materials Project"}, {"formula": "C", "share_of_atoms": 0.244}, {"formula": "NH4CH2O2N", "space_group": "Ibam", "share_of_atoms": 0.206, "formation_energy_eV_per_atom": -0.731, "structure_is_from": "the Materials Project"}, {"formula": "NH4Cl", "space_group": "P-43m", "share_of_atoms": 0.15, "formation_energy_eV_per_atom": -0.706, "structure_is_from": "the Materials Project"}, {"formula": "Ag", "share_of_atoms": 0.025}], "energy_above_that_mixture_meV_per_atom": 514}, "measured": ["Measured at an unlisted temperature: a = 9.170 Å and c = 11.009 Å (Zhang et al., Crystal Growth & Design, 2005; COD 4505056). The relaxed volume is 8.5% smaller. In the measured cell, the relaxed fractional coordinates put the farthest atom 0.38 Å from its measured place. One Cl atom's 4 nearest O in the measured crystal lie at a mean of 1.32 Å, and in the relaxed one the same atoms lie at a mean of 1.45 Å. Either the calculation or the measurement may be at fault, since published coordinates are often much less sure than the cell."], "notes_on_the_results": {"notes": ["DFT reaches this structure both by itself and after a learned potential has taken the relaxation's first steps. No distortion of lower symmetry was looked for, except any that an order of spins or orbitals brings, so the crystal may be unstable against one.", "Its volume ends 9% smaller than in the measured structure from which it began. The calculation leaves out thermal and zero-point expansion.", "The strongest bonds, judged by their lengths, form layers and separate ClO₄ groups, and the shortest contact between those is O–H at 2.27 Å. Between atoms other than H it is C–O at 3.04 Å.", "No moments survive from a start with parallel spins.", "The band gap is indirect, from Γ to a point near k = (0.25, 0, 0.5). The least direct gap lies at a point near k = (0, 0, 0.31). Here k is in the reciprocal axes of the conventional cell."]}, "run_times": {"relaxation_and_ground_state": ["The learned potential PET-MAD, first guess at the structure, which DFT may not use (80 atoms): 37 s on 4 vCPUs (Intel Xeon).", "r²SCAN+rVV10 single point, 2 runs (80 atoms, 18 k-points, spin-polarised): 25 to 26 s each on 16 vCPUs (AMD EPYC).", "r²SCAN+rVV10 relaxation, 4 runs (80 atoms): from 24 s (8 k-points, 8 steps) to 44 s (18 k-points, 11 steps) on 16 vCPUs (AMD EPYC), summing to 2.1 min.", "r²SCAN+rVV10 single point with band energies, 3 runs (80 atoms, 3×3×3 k-mesh): from 18 s (bands at 5 k-points) to 70 s (bands at 24 k-points) on 16 vCPUs, summing to 1.8 min.", "Together these used 78 vCPU-minutes."]}}